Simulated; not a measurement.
{"formula": "NaGdOSe", "space_group": "I-4m2", "property": "Mössbauer parameters", "of": {"nucleus": "155Gd"}, "method": {"name": "r²SCAN", "program": "dft", "known_error": "In our tests its isomer shifts missed 17 measured ones by 0.02 mm/s on average, of a range of 0.7."}, "notes": ["The parameters are for atoms at rest. Velocities are for the γ ray of 86.5 keV. The coupling is eQVzz, for the ground level's tabulated quadrupole moment Q of +1270 mb (Stone, IAEA, INDC(NDS)-0833, 2021).", "The isomer shift is against a source in SmPd₃, from the density at the nucleus by a straight line that is fitted to the measured shifts of 17 sites. Thirteen of those sites are in closely related silicides, and none is in an oxide. In our tests on three metals, Vzz was 0.4 to 1.6 times the measured one.", "Spin–orbit coupling is left out, which can move the gradients at and beside Gd. In our tests it moved some heavy elements' by next to nothing, and Bi's in Bi₂Se₃ by over half.", "The gradients are those of the magnetic state, whose order, uneven filling of the orbitals or slight distortion can give a site a gradient or an asymmetry that the structure's symmetry forbids.", "The remaining notes are on the crystal's structure and ground state.", "The gap in r²SCAN is typically 20 to 30% too narrow, by our tests.", "r²SCAN can choose the wrong magnetic order, or give one to a crystal that really has none."], "values": {"sites": {"Gd": {"isomer_shift_mm_per_s": 0.49, "quadrupole_coupling_mm_per_s": -7.16, "Vzz_1e21_V_per_m2": -16.3, "asymmetry": 0.31, "Vzz_axis": "at right angles to c"}}}, "structure": {"cell": {"a": 4.03, "c": 20.988}, "sites": [["Na", "4e", 0, 0, 0.2016], ["Gd", "4f", 0, 0.5, 0.052], ["O", "2a", 0, 0, 0], ["O", "2b", 0, 0, 0.5], ["Se", "4e", 0, 0, 0.3425]], "relaxed_in": "r²SCAN", "starting_structure": "a calculated one from the Open Quantum Materials Database"}, "ground_state": {"method": "r²SCAN", "program": "dft", "energy_above_hull_meV_per_atom": 73, "magnetic_order": "antiferromagnetic"}, "notes_on_the_results": {"notes": ["No hyperfine field is given, since in our tests at Eu and Gd its contact part was 3 to 8 times the whole measured field.", "The remaining notes are on the crystal's structure and ground state.", "The crystal's relaxation began in space group C2 with 8 atoms in the primitive cell, and ended within 0.03 Å of the higher symmetry of space group I-4m2."]}, "run_times": {"this_property": ["r²SCAN single point with electric field gradients (8 atoms, 243 k-points, spin-polarised): 16 s on 16 vCPUs (AMD EPYC)."]}}